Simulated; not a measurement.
{"formula": "Mn3Se2S4", "space_group": "P3m1", "property": "orbital make-up of the electronic states", "method": {"name": "r²SCAN+rVV10, with Löwdin's projections of the states", "program": "our DFT code", "known_error": "In our tests on 61 crystals, our DFT code and VASP agreed within 0.05 eV on a centre and 1 point on a share nine times in ten, but another choice of orbitals often changes a share by 10 to 60% of itself, and typically moves a centre by 0.1 eV, or by 0.3 for an early metal's d and 0.7 for a metal's p."}, "notes": ["Our DFT code projects the states on free atoms' orbitals, made orthogonal by Löwdin's method, and our own script averages over energy, so counts and shares are approximate.", "A shell's centre is the mean energy of the middle 80% of its filled states, over all its element's atoms, and its marks are the means around their 10% and 90% points. Its count includes its share of the bonds, so a formally empty shell has one too.", "Energies are from the Fermi level, and states are counted down to −12 eV, or −17 for Se 4p and S 3p. A shell may have gaps between its marks, so its centre is a mean and needn't be a level. Weight in a distant band can pull a mark far out, and the centre too.", "Densities of states are of both spins, and are converged to about 5%, except beside narrow peaks and in dips. Those at the Fermi level are averaged over about 0.1 eV, so beside a steep edge they take in its tail.", "The rest of the states lies in shells that aren't named, such as most elements' outer s, or in no orbital, as between the atoms. Most metals' empty p shells aren't projected on, so their neighbours' counts and shares take in part of that weight.", "These states are calculated without spin–orbit coupling, which would split Se 4p.", "The remaining notes are on the crystal's structure and ground state.", "r²SCAN+rVV10 can give a metal moments that are too large, or that the real one lacks, and can choose the wrong order.", "r²SCAN's large moments on Mn made several metals' volumes over 5% too large in our tests."], "caution": "The crystal's structure or ground state is in some doubt; see the notes after the results.", "structure": {"cell": {"a": 3.423, "c": 16.996}, "sites": [["Mn", "1a", 0, 0, 0], ["Mn", "1a", 0, 0, 0.3194], ["Mn", "1a", 0, 0, 0.6612], ["Se", "1b", "1/3", "2/3", 0.575], ["Se", "1b", "1/3", "2/3", 0.9137], ["S", "1b", "1/3", "2/3", 0.2441], ["S", "1c", "2/3", "1/3", 0.0739], ["S", "1c", "2/3", "1/3", 0.395], ["S", "1c", "2/3", "1/3", 0.7353]], "relaxed_in": "r²SCAN+rVV10", "starting_structure": "a calculated one, made by putting other elements into a structure from the Materials Project or the Crystallography Open Database and relaxing it with the learned potential PET-OMat"}, "values": {"filled_shells": {"Mn 3d": {"electrons_per_atom": 5.3, "centre_eV": -3.84, "lower_mark_eV": -5.4, "upper_mark_eV": -2.2}, "Se 4p": {"electrons_per_atom": 4.4, "centre_eV": -3.31, "lower_mark_eV": -5.6, "upper_mark_eV": -1.2}, "S 3p": {"electrons_per_atom": 4.6, "centre_eV": -3.52, "lower_mark_eV": -5.6, "upper_mark_eV": -1.3}}, "states_at_the_fermi_level_per_eV_per_atom": 0.16, "mean_states_per_eV_per_atom_in_ranges_from_the_fermi_level": {"−1.5 to 0 eV": 0.3, "−0.3 to 0 eV": 0.14, "0 to 0.3 eV": 0.19, "0 to 1.5 eV": 0.82}, "shares_at_the_fermi_level_percent": {"S 3p": 46, "Se 4p": 26, "Mn 3d": 24, "the rest": 4}, "states_at_the_fermi_level_per_eV_per_atom_of_its_element": {"Mn 3d": 0.12, "Se 4p": 0.19, "S 3p": 0.17}}, "ground_state": {"method": "r²SCAN+rVV10", "program": "our DFT code", "energy_above_hull_meV_per_atom": 7, "magnetic_order": "ferromagnetic", "kind_of_order_is_decided_in_this_method": false}, "notes_on_the_results": {"notes": ["Within 1.5 eV of the Fermi level the density of states, per eV and atom and averaged over about 0.1 eV, is highest (1.54) at +1.45 eV. Within 1.5 eV of the Fermi level it is lowest (0.13) at −0.10 eV.", "The remaining notes are on the crystal's structure and ground state.", "The crystal's relaxation moved far from the starting structure.", "The magnetic order is undecided, since the lowest states are too close to rank with confidence.", "The ground state's bands, in r²SCAN+rVV10, touch or overlap only slightly, and that functional can close a real gap."]}, "run_times": {"this_property": ["Our DFT code, r²SCAN+rVV10 single point with density of states (9 atoms, 432 k-points, 1,936-point k-mesh for the density of states, spin-polarised): 89 s on 16 vCPUs (AMD EPYC)."]}}